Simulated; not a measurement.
{"formula": "Sc4Ru2PdGa", "space_group": "R-3m", "property": "plasma frequency and Fermi velocity", "method": {"name": "r²SCAN", "program": "The DFT code and BoltzTraP2 26.3.1", "known_error": "In our tests on 28 metals, its plasma frequencies missed the measured ones by 13% in the median and were mostly too high, most of all in the magnets Fe and FeSn, at 1.7 and 2.6 times the measured."}, "notes": ["BoltzTraP2 interpolated the bands from 144 irreducible k-points. The sums over the Fermi surface are at 300 K, without spin–orbit coupling. The plasma frequency is Drude's, unscreened. All electrons are taken to have one mean free path λ, which isn't calculated. Correlations that make electrons heavier are left out."], "values": {"plasma_frequency_eV": 3.8, "rms_fermi_velocity_1e5_m_per_s": 5.34, "resistivity_times_mean_free_path_1e-16_ohm_m2": 20.0, "lowest_plasma_frequency_eV": 3.67, "highest_plasma_frequency_eV": 3.86, "resistivity_times_mean_free_path_along_best_axis_1e-16_ohm_m2": 19.5, "resistivity_times_mean_free_path_along_worst_axis_1e-16_ohm_m2": 21.0}, "structure": {"cell": {"a": 4.584, "c": 22.604}, "sites": [["Sc", "6c", 0, 0, 0.1233], ["Sc", "6c", 0, 0, 0.374], ["Ru", "6c", 0, 0, 0.2487], ["Pd", "3a", 0, 0, 0], ["Ga", "3b", 0, 0, 0.5]], "relaxed_in": "r²SCAN", "starting_structure": "a calculated one from the Alexandria database"}, "ground_state": {"method": "r²SCAN", "program": "dft", "energy_above_hull_meV_per_atom": 58, "magnetic_order": "none"}, "notes_on_the_results": {"notes": ["The plasma frequency is 3.86 eV in the ab plane and 3.67 along c, with a root mean square of 3.80. On their own k-mesh, these sums have 0.33 states per eV and atom at the Fermi level.", "The resistivity times λ is 19.5 × 10⁻¹⁶ Ω m² in the ab plane and 21.0 along c, with a harmonic mean of 20.0."]}, "run_times": {"this_property": ["r²SCAN single point with band energies, 2 runs (8 atoms, 392 k-points): 17 s (bands at 58 k-points) and 21 s (bands at 144 k-points) on 4 vCPUs.", "r²SCAN single point with band energies (8 atoms, 392 k-points, bands at 320 k-points): 14 s on 16 vCPUs (AMD EPYC).", "BoltzTraP2, band interpolation and Boltzmann transport, 2 runs (8 atoms, 4 bands): 4 s (58 irreducible k-points) and 5 s (144 irreducible k-points) on 4 vCPUs (AMD EPYC).", "Together these used 6.9 vCPU-minutes."]}}